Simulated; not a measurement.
{"formula": "HfZr2Sn4Sb2", "space_group": "C2", "property": "Mössbauer parameters", "of": {"nucleus": "121Sb"}, "method": {"name": "r²SCAN", "program": "dft", "known_error": "In our tests its isomer shifts missed 16 measured ones by 0.5 mm/s on average, and its quadrupole couplings missed 83 measured ones of various elements, three of them Sb's, by 10% in the median."}, "notes": ["The parameters are for atoms at rest. Velocities are for the γ ray of 37.13 keV. The coupling is eQVzz, for the ground level's tabulated quadrupole moment Q of −543 mb (Stone, IAEA, INDC(NDS)-0833, 2021).", "The isomer shift is against InSb, from the density at the nucleus by a straight line that is fitted to the measured shifts of 16 sites. In our tests that line put InSb itself at +0.47 mm/s, and not at zero. How well it ranks similar crystals hasn't been tested.", "Spin–orbit coupling is left out, which can move the gradients at and beside Hf, Sn and Sb. In our tests it moved some heavy elements' by next to nothing, and Bi's in Bi₂Se₃ by over half.", "Where the asymmetry is near 1, the signs and Vzz's axis say little.", "The remaining notes are on the crystal's structure and ground state.", "r²SCAN puts grey tin, the reference for Sn, about 0.1 eV per atom too far below white tin, the metal (against the real difference in Mehl et al., arXiv:2010.07168). So a metal's formation energy can be about 0.1 eV too high for each Sn atom, as our fit to measured intermetallics also finds, with a wide scatter. That changes its energy above the hull only where elemental Sn is a competing phase."], "structure": {"cell": {"a": 5.547, "b": 9.64, "c": 7.617, "beta": 90.35}, "sites": [["Hf", "2a", 0, 0, 0], ["Zr", "4c", 0.2424, 0.2407, 0.6628], ["Sn", "2a", 0, 0.3305, 0], ["Sn", "2a", 0, 0.6678, 0], ["Sn", "4c", 0.2449, 0.9075, 0.6701], ["Sb", "4c", 0.2455, 0.574, 0.668]], "relaxed_in": "r²SCAN", "starting_structure": "a calculated one, made by putting other elements into a structure from the Materials Project or the Crystallography Open Database and relaxing it with the learned potential PET-OMat"}, "values": {"sites": {"Sb": {"isomer_shift_mm_per_s": -0.14, "quadrupole_coupling_mm_per_s": 6.4, "Vzz_1e21_V_per_m2": 14.6, "asymmetry": 0.99}}}, "ground_state": {"method": "r²SCAN", "program": "dft", "energy_above_hull_meV_per_atom": 37, "magnetic_order": "none"}, "notes_on_the_results": {"notes": ["At Sb the asymmetry is so near 1 that the quadrupole coupling and Vzz have no sign.", "By Löwdin's projections, Sb's valence shell holds 1.58 s and 3.36 p electrons, of which the p orbital along the axis of Vzz holds 1.02 electrons, and the two across it 1.17 each on average. These counts move charge from anions to cations, so they compare only between sites with like neighbours, and to about 0.03 electron. In our tests an imbalance of under 0.2 electron followed the gradient poorly. In a few test crystals an s electron was worth about −19 mm/s of shift, and a p electron +1."]}, "run_times": {"this_property": ["r²SCAN single point with electric field gradients, 2 runs (9 atoms): 39 s (1,008 k-points) and 61 s (1,920 k-points) on 16 vCPUs.", "r²SCAN single point (9 atoms, 486 k-points): 32 s on 16 vCPUs (AMD EPYC).", "Together these used 35 vCPU-minutes."]}}